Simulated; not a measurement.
{"formula": "FePS", "space_group": "P2/m", "property": "plasma frequency and Fermi velocity", "method": {"name": "r²SCAN", "program": "The DFT code and BoltzTraP2 26.3.1", "known_error": "In our tests on 28 metals, its plasma frequencies missed the measured ones by 13% in the median and were mostly too high, most of all in the magnets Fe and FeSn, at 1.7 and 2.6 times the measured."}, "notes": ["BoltzTraP2 interpolated the bands from 5022 irreducible k-points. The sums over the Fermi surface are at 300 K, without spin–orbit coupling. The plasma frequency is Drude's, unscreened. All electrons are taken to have one mean free path λ, which isn't calculated. Correlations that make electrons heavier are left out.", "These are the figures of the magnetic order that is given, and can change much with that order.", "The remaining notes are on the crystal's structure and ground state.", "r²SCAN can give a metal moments that are too large, or that the real one lacks, and can choose the wrong order."], "caution": "Some of these results are doubtful; see the notes after them.", "values": {"plasma_frequency_eV": 0.96, "rms_fermi_velocity_1e5_m_per_s": 2.33, "resistivity_times_mean_free_path_1e-16_ohm_m2": 135, "lowest_plasma_frequency_eV": 0.5, "highest_plasma_frequency_eV": 1.13, "resistivity_times_mean_free_path_along_best_axis_1e-16_ohm_m2": 101, "resistivity_times_mean_free_path_along_worst_axis_1e-16_ohm_m2": 403, "spin_polarisation_of_current_percent": 73}, "structure": {"cell": {"a": 4.682, "b": 3.104, "c": 5.534, "beta": 91.26}, "sites": [["Fe", "1a", 0, 0, 0], ["Fe", "1h", 0.5, 0.5, 0.5], ["P", "2m", 0.1813, 0, 0.6271], ["S", "2n", 0.3064, 0.5, 0.1328]], "relaxed_in": "r²SCAN", "starting_structure": "a calculated one from the Open Quantum Materials Database"}, "ground_state": {"method": "r²SCAN", "program": "dft", "energy_above_hull_meV_per_atom": 86, "magnetic_order": "ferrimagnetic", "kind_of_order_is_decided_in_this_method": false}, "notes_on_the_results": {"notes": ["The plasma frequency is 1.13 eV at 10° from [101], 1.11 along b and 0.50 along [10−1], with a root mean square of 0.96.", "The resistivity times λ is 101 × 10⁻¹⁶ Ω m² at 9° from [101], 102 along b and 403 along [10−1], with a harmonic mean of 135.", "The mean plasma frequency is 0.35 eV for the spin of the positive moments and 0.89 eV for the spin of the negative moments, which add in squares. In these sums the two spins have 0.01 and 0.08 states per eV and atom, with root-mean-square velocities of 2.92 and 2.27 × 10⁵ m/s. With one relaxation time, the current's spin polarisation is 73%, in favour of the spin of the negative moments.", "In this method it has few carriers, whose number rests on a slight overlap of the bands, so these figures are only rough.", "The remaining notes are on the crystal's structure and ground state.", "The crystal lies 86 meV per atom above another structure of this formula, one from our own calculations in space group P2_1/c.", "Another structure of this formula, one from the Materials Project in space group P2_1/c, lies 49 meV per atom below the crystal."]}, "run_times": {"this_property": ["r²SCAN single point with band energies, 11 runs (6 atoms, 1,152 k-points, spin-polarised): from 22 s (bands at 893 k-points) to 32 s (bands at 1,256 k-points) on 16 vCPUs (Intel Xeon), summing to 4.8 min.", "BoltzTraP2, band interpolation and Boltzmann transport, 3 runs (6 atoms, 5 bands): from 4 s (237 irreducible k-points) to 14 s (1,786 irreducible k-points) on 4 vCPUs (AMD EPYC), summing to 22 s.", "BoltzTraP2, band interpolation and Boltzmann transport (6 atoms, 5 bands, 5,022 irreducible k-points): 52 s on 32 vCPUs (AMD EPYC).", "Together these used 1.8 vCPU-hours."]}}